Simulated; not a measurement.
{"formula": "BeSiN2", "space_group": "I-42d", "property": "surface energy and band edges", "of": {"face": "(1 0 2)", "termination": "BeSiN2, with BeSiN2 at 1.43 Å beneath it as cut"}, "method": {"name": "r²SCAN on a slab, with HSE06 for the band edges that are marked so", "program": "dft", "known_error": "In our tests on ten faces, ionisation energies were on average 0.4 eV off in HSE06 and 0.8 in r²SCAN, and up to 1.1 and 1.7 too low (MgO), and seven faces' affinities 0.3 and 0.4 eV off on average, and up to 0.9 and 1.2; the surface energy is untested."}, "notes": ["The band edges are the crystal's own, and leave out the face's states in the gap.", "The cut breaks 8.6 Be–N (1.77 Å) and 8.6 Si–N (1.74 Å) bonds per nm², for the two new faces together.", "The slab is bare and stoichiometric. A learned potential (PET-OMat) chose its cut and starting positions, from which r²SCAN relaxed it, with its middle held. A reconstruction may have been missed.", "The remaining notes are on the crystal's structure and ground state.", "The gap in r²SCAN is typically 20 to 30% too narrow, by our tests."], "caution": "Some of these results are doubtful; see the notes after them.", "values": {"surface_energy_J_per_m2": 2.87, "ionisation_energy_eV": 7.15, "electron_affinity_eV": 2.94, "ionisation_energy_hse06_eV": 7.69, "electron_affinity_hse06_eV": 2.82, "gap_at_face_eV": 2.13, "filled_surface_states_above_valence_top_eV": 1.51, "empty_surface_states_below_conduction_bottom_eV": 0.56, "tensile_surface_stress_averaged_over_directions_N_per_m": -0.6, "outer_atoms_move_out_from_slab_middle_A": {"N": {"least": -0.04, "greatest": 0.08}, "Be": -0.19, "Si": -0.21}}, "structure": {"cell": {"a": 4.051, "c": 8.116}, "sites": [["Be", "4a", 0, 0, 0], ["Si", "4b", 0, 0, 0.5], ["N", "8d", 0.2558, 0.25, 0.125]], "relaxed_in": "r²SCAN", "starting_structure": "a calculated one from the Alexandria database", "slab": {"atoms": 96, "thickness_A": 17.2, "surface_cell": {"a": 4.05, "b": 11.47, "gamma": 90.0}}}, "ground_state": {"method": "r²SCAN", "program": "dft", "energy_above_hull_meV_per_atom": 0, "magnetic_order": "none"}, "notes_on_the_results": {"notes": ["The face's states suggest that broken Si–N bonds are left dangling, and a face that rebonds can have a far lower energy and other band edges."]}, "run_times": {"this_property": ["The learned potential PET-OMat, first guess at the structure, which DFT may not use (8 atoms): 10 s on 4 vCPUs (AMD EPYC).", "The learned potential PET-OMat, screening and relaxations of candidate slabs, 3 runs (at most 128 atoms): from 87 s (1 face) to 6.1 min (13 faces) on 16 vCPUs, summing to 9.0 min.", "r²SCAN relaxation in a fixed cell, 6 runs (cell with vacuum): from 12 s (32 atoms, 16 k-points, 5 steps) to 73 s (48 atoms, 8 k-points, 17 steps) on 16 vCPUs, summing to 3.6 min.", "r²SCAN single point, 9 runs: from 4 s (8 atoms, 225 k-points) to 40 s (8 atoms, 2,772 k-points) on 4 vCPUs, summing to 2.1 min.", "r²SCAN single point, 7 runs (cell with vacuum): from 9 s (48 atoms, 25 k-points) to 53 s (40 atoms, 154 k-points) on 16 vCPUs, summing to 3.1 min.", "r²SCAN single point with band energies, 3 runs (cell with vacuum): from 26 s (48 atoms, 25 k-points, bands at 38 k-points) to 96 s (80 atoms, 28 k-points, bands at 21 k-points) on 16 vCPUs, summing to 3.0 min.", "r²SCAN single point with band energies, 2 runs (8 atoms, bands at 1 k-point): 2 s (75 k-points) and 3 s (5×5×5 k-mesh) on 4 vCPUs (AMD EPYC).", "HSE06 single point with band energies (8 atoms, 75 k-points, bands at 1 k-point): 5 s on 16 vCPUs (Intel Xeon).", "HSE06 single point, 3 runs (cell with vacuum): from 38 s (64 atoms, 6 k-points) to 58 s (32 atoms, 9 k-points) on 16 vCPUs, summing to 2.3 min.", "Together these used 5.8 vCPU-hours.", "These runs were for 4 cuts of its faces together."]}}